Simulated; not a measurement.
{"formula": "RbZn(HSeO3)2Cl", "space_group": "P2/c", "property": "Seebeck coefficient against doping and temperature", "of": {"carriers": "holes"}, "method": {"name": "Boltzmann equation at a constant relaxation time, on r²SCAN's bands with spin–orbit coupling", "program": "The DFT code and BoltzTraP2 26.3.1", "known_error": "In our only tests with gaps over 1 eV in r²SCAN, on three oxides and TiCoSb, whose gaps reach 2.2 eV, it fell short of all 14 measured coefficients, typically by a third. Our checks add no k-points between the lines that a note describes, so a value can occasionally be off by several times what they show, above all where many bands cross near an edge, as in a supercell."}, "notes": ["Each mass is that of one parabolic band with as many holes and the same conductivity or Seebeck coefficient.", "The values without an axis are for grains of all orientations side by side. In so low a symmetry the axes are the conductivity's principal ones, which are found anew at each doping and temperature.", "While one sign of carrier conducts, the coefficient depends on how the relaxation time changes with energy, and not on its length. The second set of values has scattering in proportion to the density of states, which in doped crystals missed measurements by more, nearly always falling short, and sometimes had the wrong sign.", "Doping only moves the Fermi level in the static crystal's bands, which is crude at 10²¹ per cm³. Phonon drag and polarons are left out, and whether the crystal can be so doped or so heated isn't calculated.", "The remaining notes are on the crystal's structure and ground state.", "The gap in r²SCAN is typically 20 to 30% too narrow, by our tests."], "caution": "Some of these results are doubtful; see the notes after them.", "structure": {"cell": {"a": 6.426, "b": 6.157, "c": 10.733, "beta": 103.28}, "sites": [["Rb", "2e", 0, 0.1628, 0.25], ["Zn", "2f", 0.5, 0.5605, 0.25], ["H", "4g", 0.0687, 0.341, 0.589], ["Se", "4g", 0.2954, 0.311, 0.9886], ["Cl", "2f", 0.5, 0.9338, 0.25], ["O", "4g", 0.0326, 0.2155, 0.926], ["O", "4g", 0.2463, 0.4523, 0.1157], ["O", "4g", 0.3135, 0.491, 0.3835]], "relaxed_in": "r²SCAN", "starting_structure": "a measured one from the Crystallography Open Database"}, "values": {"net_doping_per_cm3": [1e+18, 1e+19, 1e+20, 1e+21], "seebeck_coefficient_microvolt_per_K": {"300 K": [729, 531, 336, 158], "600 K": [799, 600, 402, 205], "900 K": [829, 631, 432, 233]}, "seebeck_coefficient_with_scattering_by_density_of_states_microvolt_per_K": {"300 K": [633, 435, 243, 98], "600 K": [756, 557, 361, 178], "900 K": [811, 613, 415, 223]}, "seebeck_coefficient_by_axis_microvolt_per_K": {"best conducting": {"300 K": [742, 544, 348, 164], "600 K": [795, 596, 398, 197], "900 K": [814, 616, 417, 215]}, "second": {"300 K": [695, 497, 302, 130], "600 K": [792, 594, 397, 206], "900 K": [881, 683, 485, 290]}, "third": {"300 K": [713, 515, 323, 159], "600 K": [828, 630, 432, 244], "900 K": [835, 637, 439, 243]}}, "conductivity_over_relaxation_time_1e18_per_ohm_m_s": {"300 K": [0.0044, 0.044, 0.43, 3.6], "600 K": [0.003, 0.03, 0.29, 2.7], "900 K": [0.0023, 0.023, 0.23, 2.2]}, "conductivity_over_relaxation_time_by_axis_1e18_per_ohm_m_s": {"best conducting": {"300 K": [0.0088, 0.088, 0.86, 7.8], "600 K": [0.0062, 0.062, 0.61, 5.7], "900 K": [0.0046, 0.046, 0.46, 4.3]}, "second": {"300 K": [0.0026, 0.026, 0.25, 1.8], "600 K": [0.0015, 0.015, 0.14, 1.3], "900 K": [0.0012, 0.012, 0.12, 1.2]}, "third": {"300 K": [0.0018, 0.018, 0.17, 1.3], "600 K": [0.0012, 0.012, 0.12, 1.2], "900 K": [0.0012, 0.012, 0.11, 1.1]}}, "fermi_level_below_the_valence_band_top_eV": {"300 K": [-0.15, -0.09, -0.03, 0.04], "600 K": [-0.37, -0.25, -0.13, 0.0], "900 K": [-0.61, -0.43, -0.25, -0.06]}, "conductivity_mass_in_electron_masses": {"300 K": [6.4, 6.5, 6.6, 7.8], "600 K": [9.5, 9.5, 9.6, 10], "900 K": [12, 12, 12, 13]}, "seebeck_mass_in_electron_masses": {"300 K": [6.2, 6.2, 6.3, 6.6], "600 K": [5.3, 5.3, 5.3, 5.0], "900 K": [4.5, 4.5, 4.5, 4.3]}, "highest_power_factor_over_relaxation_time_1e10_W_per_m_K2_s": {"300 K": 9.1, "600 K": 11, "900 K": 12}, "doping_at_that_power_factor_per_cm3": {"300 K": 9e+20, "600 K": 1e+21, "900 K": 1e+21}, "seebeck_coefficient_at_that_power_factor_microvolt_per_K": {"300 K": 166, "600 K": 205, "900 K": 233}, "gap_of_these_bands_eV": 4.92}, "ground_state": {"method": "r²SCAN", "program": "dft", "energy_above_hull_meV_per_atom": 0, "magnetic_order": "none"}, "notes_on_the_results": {"notes": ["The holes are so heavy that they may hop rather than move in bands, which the calculation assumes.", "The bands have a gap of 4.92 eV, against a gap of 4.93 eV without spin–orbit coupling.", "Within 0.3 eV of their top, the valence bands have maxima at the zone-boundary point k = (0, 0.5, 0) (one valley), at the zone-boundary point k = (0, 0.5, 0.5) (one valley, 0.05 eV lower) and at a point near k = (0, 0.13, 0) (2 valleys, 0.16 eV lower). Here k is in the reciprocal axes of the conventional cell. Valleys with a barrier of under 15 meV between them count as one. Where two bands cross, the interpolation can make the crossing look like a valley.", "The sums count the calculated bands' states within 1.2 eV of the band edges, with BoltzTraP2's limit on the Fermi function's argument (fd._FD_XMAX) set to 60. For the second set, our script finds the mean squared velocity at each energy in bins of 0.005 meV, on up to eight randomly shifted k-meshes.", "BoltzTraP2 interpolated the bands from 306 k-points that symmetry leaves distinct, and misses further points near the edges by about 1 meV. The crystal's lattice planes lie up to 10.4 Å apart, so each k-point near a band edge was put on a line of 12 across the zone, at right angles to those planes. As a check, the sums were repeated with lines of half as many, and with a Fourier series that is smoother from one line to the next, each time with other random shifts. That changes the given tables of Seebeck coefficients and conductivities by 3% or less, with a coefficient's size taken as at least 86 μV/K and at most 500.", "The highest power factor is sought among the dopings of 10¹⁷ to 10²¹ per cm³ that give the coefficient the carriers' own sign, and leave the Fermi level within 0.5 eV of the gap. At 600 and 900 K it is still rising at one of those limits."]}, "run_times": {"this_property": ["r²SCAN+SOC single point with band energies, 2 runs (26 atoms, 24 k-points): 19 s (bands at 32 k-points) and 52 s (bands at 110 k-points) on 16 vCPUs (AMD EPYC).", "r²SCAN+SOC single point with band energies, 2 runs (26 atoms, 24 k-points, bands at 105 k-points): 2.9 to 4.5 min each on 16 vCPUs (Intel Xeon).", "BoltzTraP2, band interpolation and Boltzmann transport, 3 runs (26 atoms, 24 bands): from 17 s to 23 s (both of those: 306 irreducible k-points) on 4 vCPUs (AMD EPYC), summing to 62 s.", "BoltzTraP2, band interpolation and search for valleys (26 atoms, 24 bands, 102 irreducible k-points): 2 s on 4 vCPUs (Intel Xeon).", "Together these used 2.3 vCPU-hours."]}}